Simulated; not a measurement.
{"formula": "Er(HSO4)3", "space_group": "P2_1/c", "property": "refractive index and optical absorption", "method": {"name": "r²SCAN by independent particles, moved to HSE06's gap, without excitons, local fields, phonons or spin–orbit coupling", "program": "our DFT code", "known_error": "We have no test with 4f electrons held in the core, and in our tests on 54 other crystals with direct gaps over 1.2 eV, it missed the refractive index measured below the gap by 3% on average."}, "notes": ["The 4f electrons of Er are held in the core, so every transition from or to them is missing, and the real crystal can absorb light below these onsets.", "The onsets share the error of HSE06's gap. In our tests on 19 crystals other than halides to which it gave over 6 eV, HSE06 missed the measured gap, mostly an edge of absorption, by 0.65 eV on average, and was usually too narrow.", "The remaining notes are on the crystal's structure and ground state.", "Er is calculated as trivalent, with its 4f electrons held in the core, so their moment and levels are left out. Its PAW file is pslibrary's, regenerated with an added f projector that was set by agreement with VASP.", "The gap in r²SCAN is usually too narrow, but the 4f levels that are left out, above all Pr's and Tb's, can really lie inside a wide gap, and make the real one narrower still."], "values": {"refractive_index_at_long_wavelengths": 1.59, "electronic_permittivity": 2.54, "refractive_index_at_589_nm": 1.6, "refractive_index_at_589_nm_by_polarisation": {"nearly perpendicular to the ab plane": 1.59, "along b": 1.6, "at 7° from a": 1.62}, "birefringence_at_long_wavelengths": 0.036, "birefringence_at_589_nm": 0.037, "abbe_number": 82, "onset_of_direct_absorption_at_1_per_μm_eV": 8.25, "onset_above_band_gap_eV": 0.13, "onset_of_direct_absorption_at_10_per_μm_eV": 8.49, "direct_absorption_at_589_nm_per_μm": 0, "efficiency_of_an_ideal_solar_cell_0.5_μm_thick_by_direct_absorption_percent": 0.0}, "structure": {"cell": {"a": 5.202, "b": 13.547, "c": 13.242, "beta": 110.67}, "sites": [["Er", "4e", 0.2505, 0.1942, 0.4784], ["H", "4e", 0.0188, 0.5039, 0.3881], ["H", "4e", 0.2204, 0.6526, 0.7835], ["H", "4e", 0.3636, 0.578, 0.3097], ["S", "4e", 0.1152, 0.5605, 0.8909], ["S", "4e", 0.2108, 0.6248, 0.4907], ["S", "4e", 0.4508, 0.7019, 0.2274], ["O", "4e", 0.0188, 0.1945, 0.0458], ["O", "4e", 0.0721, 0.6036, 0.7777], ["O", "4e", 0.1273, 0.0865, 0.5838], ["O", "4e", 0.1394, 0.0451, 0.3807], ["O", "4e", 0.1676, 0.5519, 0.393], ["O", "4e", 0.1764, 0.7118, 0.1459], ["O", "4e", 0.2191, 0.5675, 0.5836], ["O", "4e", 0.3331, 0.213, 0.3169], ["O", "4e", 0.3612, 0.607, 0.967], ["O", "4e", 0.4764, 0.7303, 0.8167], ["O", "4e", 0.4725, 0.6704, 0.5011], ["O", "4e", 0.4884, 0.5944, 0.2708]], "relaxed_in": "r²SCAN", "starting_structure": "a calculated one from the Materials Project"}, "ground_state": {"method": "r²SCAN", "program": "our DFT code", "energy_above_hull_meV_per_atom": 0, "magnetic_order_without_4f_moments": "none"}, "notes_on_the_results": {"notes": ["Every transition is moved up by 1.27 eV, which makes the least direct gap 8.15 eV, as in HSE06. That is also its band gap, to within 0.02 eV.", "The transition across r²SCAN's least direct gap, at Γ, is forbidden or nearly so: its Kane energy 2|p|²/m is under 0.01 eV. The first transition at that point whose mean Kane energy is 1 eV or more lies 0.36 eV higher.", "Some polarisation reaches 1 per μm at 8.23 eV, and at 8.37 eV all of them do, a spread of 0.14 eV. The first polarisation lies nearly perpendicular to the bc plane and the last nearly perpendicular to the ab plane, 71° apart.", "Up to 15 eV, the mean ε₂, smoothed by 0.1 eV, has a peak of 3.8 at 11.4 eV."]}, "run_times": {"this_property": ["Our DFT code, HSE06 single point with band energies (76 atoms, 6 k-points, bands at 8 k-points): 10 min on 32 vCPUs (AMD EPYC).", "Our DFT code, r²SCAN single point with independent-particle optics (76 atoms, 20 k-points, 10-point k-mesh for the optics, 453 bands, k·p interpolation between the k-points): 90 s on 16 vCPUs (AMD EPYC).", "Our DFT code, r²SCAN single point with independent-particle optics (76 atoms, 20 k-points, 1 k-point for the optics, 172 empty bands): 64 s on 16 vCPUs (AMD EPYC).", "Together these used 6.2 vCPU-hours."]}}